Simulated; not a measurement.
{"formula": "Li5SbS4Cl2", "space_group": "Amm2", "property": "spin–orbit splittings at the band edges", "method": {"name": "r²SCAN with spin–orbit coupling", "program": "dft", "known_error": "In our tests on 11 semiconductors with no atom heavier than tellurium, r²SCAN's split-off energies were typically 5% under the measured ones (in Carrier and Wei, arXiv:cond-mat/0403409), while its gaps are usually too narrow, and its spin splittings have had only one test against measurement (Sakano et al., arXiv:1205.3005)."}, "notes": ["The bands, and so the gap, were made self-consistent with spin–orbit coupling, with no atom moved.", "Coordinates of k are in the reciprocal axes of the conventional cell.", "The remaining notes are on the crystal's structure and ground state.", "The gap in r²SCAN is typically 20 to 30% too narrow, by our tests."], "structure": {"cell": {"a": 7.339, "b": 10.813, "c": 6.045}, "sites": [["Li", "2a", 0, 0, 0], ["Li", "8f", 0.2457, 0.1926, 0.4925], ["Sb", "2b", 0.5, 0, 0.9486], ["S", "4c", 0.2403, 0, 0.7231], ["S", "4e", 0.5, 0.1759, 0.177], ["Cl", "4d", 0, 0.1754, 0.2254]], "relaxed_in": "r²SCAN", "starting_structure": "a calculated one, made by putting other elements into a structure from the Materials Project or the Crystallography Open Database and relaxing it with the learned potential PET-OMat"}, "values": {"r²SCAN_gap_without_the_coupling_eV": 2.56, "r²SCAN_gap_with_the_coupling_eV": 2.57, "valence_top_at": "near k = (0.5, 0.99, 0.11)", "conduction_bottom_at": "near k = (0, 0.98, 0.1)", "valence_spin_splitting_meV": 0, "conduction_spin_splitting_meV": 0, "conduction_spin_splitting_coefficient_α_eV_Å": "under 0.05"}, "ground_state": {"method": "r²SCAN", "program": "dft", "energy_above_hull_meV_per_atom": 21, "magnetic_order": "none"}, "notes_on_the_results": {"notes": ["Without the coupling, neither edge is a threefold level that lies clear of the other bands, so no split-off energy is given.", "Spins at the valence edge: the band's two branches lie within 1 meV of each other. The edge lies 0.119 Å⁻¹ from the zone-boundary point k = (0.5, 1, 0), where time reversal makes them meet, and 3.3 meV higher than the band there. That is more than the splitting, so the edge has been moved by something else, and no linear coefficient describes it.", "Spins at the conduction edge: the band's two branches lie within 1 meV of each other. Near the zone-boundary point k = (0, 1, 0) they have no splitting that is linear in k, or one with a coefficient under 0.05 eV Å. The fit gives about 0.017, which is too small to be resolved here."]}, "run_times": {"this_property": ["r²SCAN+SOC single point with band energies (12 atoms, 45 k-points, with a search for the band edges over many further k-points): 42 s on 16 vCPUs (Intel Xeon)."]}}